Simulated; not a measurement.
{"formula": "Cu2FeO4", "space_group": "I4_1/amd", "property": "magnetic ground state among collinear orders", "method": {"name": "r²SCAN+U (U = 2.5 eV on Fe)", "program": "dft", "known_error": "On oxides and halides with a U in our tests, it told rightly whether a magnet has a net moment or is an antiferromagnet in 158 of 184, missed measured ordered moments by 0.3 μB on average, and gave an order to 10 of 11 that really have none. Its competing phases and elements may have used any of our builds. Put on one zero, their energies agreed within 0.13 meV per atom in nine of ten, but about one magnetic run in fifty ended in another state."}, "notes": ["The moments are spins alone, and a site's is that within a sphere whose radius is about 0.4 of its atom's shortest bond.", "r²SCAN binds monovalent Cu in oxides too weakly against divalent Cu and the metal, by about 0.1 eV for each Cu atom in our test against measurement. So it makes Cu₂O unstable against CuO and Cu, though the real one is stable."], "caution": "Some of these results are doubtful; see the notes after them.", "values": {"magnetic_order": "ferrimagnetic", "kind_of_order_is_decided_in_this_method": true, "net_moment_μB_per_formula_unit": 4.0, "magnetisation_T": 0.6, "site_moments_μB": {"Cu": -0.29, "Fe": 3.72, "O": 0.09}, "spin_polarisation_at_fermi_level_percent": -99, "whole_band_gap_of_the_insulating_spin_eV": 0.81, "list_of_orders": [{"order": "parallel spins on Fe with Cu opposed", "energy_meV_per_magnetic_atom": 0}, {"order": "spins opposed in half of the Fe–Fe pairs at 3.75 Å and none at 5.51 Å", "energy_meV_per_magnetic_atom": 54}, {"order": "spins opposed in all of the Fe–Fe pairs at 3.75 Å and none at 5.51 Å", "energy_meV_per_magnetic_atom": 93}, {"order": "spins opposed in half of the Fe–Fe pairs at 3.75 Å and all at 5.51 Å", "energy_meV_per_magnetic_atom": 137}]}, "structure": {"origin_choice": 2, "cell": {"a": 5.51, "c": 10.162}, "sites": [["Cu", "8c", 0, 0, 0], ["Fe", "4b", 0, 0.25, 0.375], ["O", "16h", 0, 0.0202, 0.74]], "relaxed_in": "r²SCAN+U (U = 2.5 eV on Fe)", "starting_structure": "a calculated one from the Alexandria database"}, "ground_state": {"method": "r²SCAN+U", "program": "dft", "energy_above_hull_meV_per_atom": 65}, "notes_on_the_results": {"notes": ["By their coarse meshes of k-points, the list's energies can be several meV off.", "The polarisation is averaged over about 0.1 eV, and is negative since it favours the minority spin.", "This is the lowest state found from 15 collinear starts. The list's distances and energies, per Fe, are from rougher runs with fewer k-points, on the structure relaxed from parallel spins. With the two compared states relaxed and with the full k-points, the best other state whose large spins aren't parallel lies 44 meV per Fe higher. The list leaves out further states, from +103 up.", "The Fe ions lie on a symmetry axis and, by a rough count from the net moment, may have their d level partly filled. Uniform strains that split it led to no clearly lower state, but no run started from a Jahn–Teller distortion that alternates from ion to ion. So r²SCAN+U could have missed a gap that needs such a distortion, or an order of the orbitals or charges.", "The electrons with a U may settle in several states, and this is the lowest that a search found in this cell. A run that starts from free atoms' orbitals, with high parallel spins, ends instead in another metallic state. That lies 33 meV per atom above the lowest state that a search of the orbitals finds, with both on a starting guess that a learned potential had relaxed and DFT hadn't.", "It is a half-metal, with its gap in the majority spin.", "The crystal comes out as a metal with its U, which suits insulators: a U favours moments, and an order of charges or orbitals that would open a gap can be missed."]}}